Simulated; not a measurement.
{"formula": "Si", "space_group": "Fd-3m", "property": "relaxed structure and ground state", "method": {"name": "SCAN", "program": "VASP 6.6.1", "in_general": "The crystal is relaxed with density functional theory in VASP, a plane-wave PAW code, using SCAN, a meta-GGA functional, with spin. DFT starts from a learned potential's guess (PET-MAD or PET-OMat) where that lies near the starting structure, and from the starting structure too where the guess goes far. A few collinear magnetic orders are tried wherever a moment survives, and the relaxation keeps the starting symmetry unless such an order lowers it. All this is at 0 K, for perfectly ordered crystals, without zero-point energy, spin–orbit coupling, a Hubbard U or long-range dispersion forces. VASP gives the energies, forces and stresses, and our own optimiser moves the atoms and the cell, with the stress corrected for the finite cutoff."}, "values": {"volume_Å3_per_atom": 20.0, "density_g_per_cm3": 2.33, "formation_energy_eV_per_atom": 0.0, "band_gap_eV": 0.83, "least_direct_gap_eV": 2.87, "magnetic_order": "none"}, "structure": {"origin_choice": 2, "cell": {"a": 5.429}, "sites": [["Si", "8a", 0.125, 0.125, 0.125]], "relaxed_in": "SCAN", "starting_structure": "a measured one from the Crystallography Open Database", "before_relaxation": {"space_group": "Fd-3m", "origin_choice": 2, "cell": {"a": 5.431}, "sites": [["Si", "8a", 0.125, 0.125, 0.125]]}}, "measured": ["Measured at an unlisted temperature: a = 5.431 Å (Nyman et al., Journal of the American Chemical Society, 2009; COD 4104917). The relaxed volume is 0.1% smaller."], "notes_on_the_results": {"notes": ["Relaxed Si: space group Fd-3m, 2 atoms in the primitive cell, 20.00 Å³ per atom, 2.33 g/cm³", "Neighbours: Si has 4 Si at 2.35 Å [tetrahedron].", "Formation energy: 0.000 eV per atom, from Si (space group Fd-3m).", "Magnetism: no moments survive from a start with parallel spins.", "Band gap (SCAN): 0.83 eV, indirect, from Γ to a point near k = (0.86, 0, 0). The least direct gap is 2.87 eV, at Γ. Here k is in the reciprocal axes of the conventional cell."]}, "run_times": {"this_calculation": ["VASP, SCAN single point, 2 runs (2 atoms): 11 s (5×5×5 k-mesh, spin-polarised, light settings) and 11 s (8×8×8 k-mesh) on 4 vCPUs (AMD EPYC).", "The learned potential PET-OMat, finite-difference Hessian to precondition DFT's relaxation (2 atoms): 13 s on 4 vCPUs (Intel Xeon).", "VASP, SCAN relaxation (2 atoms, 6×6×6 k-mesh, 3 steps): 18 s on 4 vCPUs (AMD EPYC).", "VASP, SCAN single point with band energies (2 atoms, 8×8×8 k-mesh, bands at 117 k-points): 30 s on 4 vCPUs (AMD EPYC).", "Together these used 5.5 vCPU-minutes."]}}